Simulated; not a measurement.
{"formula": "HgGa2S4", "space_group": "I-4", "property": "surface energy and band edges", "of": {"face": "(1 0 3)", "terminations": ["S, with Ga at 0.53 Å, S at 1.05 Å and Ga at 1.26 Å beneath it as cut", "S, with Hg at 0.41 Å, S at 0.81 Å and Ga at 1.14 Å beneath it as cut"]}, "method": {"name": "r²SCAN on a slab", "program": "dft"}, "notes": ["The cut breaks 5.5 Ga–S (2.29 Å) and 1.8 Hg–S (2.56 Å) bonds per nm², for the two new faces together.", "The slab's two sides differ, so its energy and stress are their means, and any pair of numbers is in the order of the terminations.", "The slab is bare and stoichiometric. A learned potential (PET-OMat) chose its cut.", "The values leave out spin–orbit coupling.", "The remaining notes are on the crystal's structure and ground state.", "The gap in r²SCAN is typically 20 to 30% too narrow, by our tests."], "caution": "Some of these results are doubtful; see the notes after them.", "values": {"mean_surface_energy_J_per_m2": null, "ionisation_energy_eV": null, "electron_affinity_eV": null}, "structure": {"cell": {"a": 5.588, "c": 10.26}, "sites": [["Hg", "2a", 0, 0, 0], ["Ga", "2b", 0, 0, 0.5], ["Ga", "2c", 0, 0.5, 0.25], ["S", "8g", 0.2306, 0.2269, 0.6365]], "relaxed_in": "r²SCAN", "starting_structure": "a measured one from the Crystallography Open Database", "slab": {"atoms": 42, "thickness_A": 17.5, "surface_cell": {"a": 5.59, "b": 10.22, "gamma": 105.9}}}, "ground_state": {"method": "r²SCAN", "program": "dft", "energy_above_hull_meV_per_atom": 0, "magnetic_order": "none"}, "notes_on_the_results": {"notes": ["As cut, the slab has an electric field inside, from a polar cut or from charge that passes between its sides, and it wasn't relaxed. Another termination of this face needn't have one. Such a field tilts a slab's levels, and makes its energy depend on its thickness. So its figures are unreliable, and none is given as a value.", "The remaining notes are on the crystal's structure and ground state.", "Learned potentials relaxed some other structures of this formula and put them higher, and DFT didn't calculate them, so one may still be lower."], "on_the_method": {"known_error": "None applies, since it gives no value."}}, "run_times": {"this_property": ["The learned potential PET-OMat, first guess at the structure, which DFT may not use (7 atoms): 12 s on 4 vCPUs (AMD EPYC).", "The learned potential PET-OMat, screening and relaxations of candidate slabs, 4 runs (at most 128 atoms): from 66 s (1 face) to 7.8 min (13 faces) on 16 vCPUs (AMD EPYC), summing to 12 min.", "r²SCAN single point, 14 runs: from 15 s (35 atoms, 16 k-points, cell with vacuum) to 2.0 min (42 atoms, 81 k-points, cell with vacuum) on 16 vCPUs (AMD EPYC), summing to 12 min.", "r²SCAN single point, 7 runs: from 9 s (7 atoms, 112 k-points) to 42 s (28 atoms, 8 k-points, cell with vacuum) on 4 vCPUs (AMD EPYC), summing to 2.2 min.", "r²SCAN relaxation in a fixed cell, 4 runs (6 k-points, cell with vacuum): from 18 s (28 atoms, 5 steps) to 2.2 min (84 atoms, 9 steps) on 16 vCPUs (AMD EPYC), summing to 3.8 min.", "r²SCAN single point with band energies, 2 runs (cell with vacuum): 45 s (42 atoms, 8 k-points, bands at 18 k-points) and 1.9 min (84 atoms, 6 k-points, bands at 14 k-points) on 16 vCPUs (AMD EPYC).", "r²SCAN single point with band energies (7 atoms, 4×4×4 k-mesh, bands at 1 k-point): 6 s on 4 vCPUs (AMD EPYC).", "HSE06 single point with band energies (7 atoms, 4×4×4 k-mesh, bands at 1 k-point): 31 s on 16 vCPUs (Intel Xeon).", "HSE06 single point (28 atoms, 6 k-points, cell with vacuum): 49 s on 16 vCPUs (AMD EPYC).", "Together these used 8.6 vCPU-hours.", "These runs were for 6 cuts of its faces together."]}}